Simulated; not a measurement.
{"material": "amorphous SiO₂/largely crystalline HfO₂ with an oxide layer of 75% Be and 25% Mg", "family": "dipole layers between amorphous silica and largely crystalline hafnia", "design": {"dopant": "Be", "codopant": "Mg", "share": 25}, "added_cations_1e14_per_cm2": {"Be": 5.44, "Mg": 1.81}, "method": "Learned potentials made this structure. NEP89 quenched the two films, and PET-MAD relaxed them, and then, with every mass set to 25 u, melted the middle of the stack at 5000 K, held it at 3200 K for 4.5 ps, cooled it to 1400 K in 9 ps and then to 100 K, and relaxed it. r²SCAN at 500 eV (PAW, Γ point, dipole correction) then relaxed it for up to 12 steps, towards 0.12 eV/Å. Atoms tagged 0 stayed where the potentials put them, and those tagged 2 moved as one body. The undoped stacks' and crystalline oxides' values were calculated beforehand in the DFT code, with the same PAW files. A threshold shift is the vacuum step of a blank, which is the same stack with a layer of HfO₂, less this stack's.", "check_against_measurements": "This method missed its check: for six elements, differences between mean shifts were 0.32 V off, where 0.25 was allowed and predicting no change gives 0.44. That supports a large change's direction, and not its size. The other quantities are unchecked. No measured shift was compared for Be.", "limits": "There is no silicon channel, gate metal or fixed charge, and the layer was put at the interface by hand. The potentials have no explicit long-range electrostatics. PET-MAD's energies favour large dipoles more than r²SCAN's do, so it probably exaggerates differences between layers. The slab's free faces can set its gap. The melt's height is fixed by an assumed volume for each oxide, which the added thickness mostly repeats.", "note": "This is one small glass. Its step scatters from glass to glass by 0.6 to 1.2 V, depending on the layer, so only the mean of many is a prediction. A state's shares are as the DFT code divides it among the atoms, and another division would give other shares.", "zero_of_the_shifts": "The blank only adds HfO₂ to HfO₂, which should shift nothing, yet its vacuum step lies 0.26 ± 0.05 V from that of the stack with no layer, for an unknown cause. So the zero of these shifts is unsure by about that much, and those from the blank were mostly more negative than the measured ones.", "threshold_shift_of_all_cells_V": {"mean": 0.016, "standard_error": 0.08, "cells": 127, "mean_from_the_stack_with_no_layer": 0.277}, "r2SCAN": {"vacuum_step_hafnia_less_silica_eV": -2.114, "slab_gap_eV": 3.73, "highest_filled_state_shares": {"O": 0.94, "Si": 0.04, "Hf": 0.0, "Be": 0.02, "Mg": 0.0}, "lowest_empty_state_shares": {"O": 0.4, "Si": 0.0, "Hf": 0.6, "Be": 0.0, "Mg": 0.0}, "threshold_shift_V": 1.567, "largest_force_left_eV_per_angstrom": 0.091, "dopants": {"Be": {"effective_coordination_number": 2.89, "oxygen_bond_angstrom": 1.545, "share_of_its_oxygens_on_Si": 0.62, "share_of_its_oxygens_on_Hf": 0.5}, "Mg": {"effective_coordination_number": 4.27, "oxygen_bond_angstrom": 2.03, "share_of_its_oxygens_on_Si": 0.78, "share_of_its_oxygens_on_Hf": 0.56}}, "Si_O_Si_bridges": 41, "oxygens_on_one_Si": 14, "O_O_bonds": 0}, "structure_from_the_learned_potentials": {"cell_angstrom": [10.5, 10.5, 28.0], "elements": "O O Si Si O O O O O Si O O O Si Si Si O O Si O Si O O Si O Si O Si O O O O O O O Si Si O Si O Si Si Si O O O Si Si O Si O O O O Si O O Si O O O O O O Si O O O O O Si O Hf O O O O Hf Hf Hf O O O O O Hf O Hf O Hf O O O O Hf Hf O O Hf O O O Hf Hf Hf O O O O Hf O O Hf O O Hf Hf O O O O O O O O Hf O Hf O O O O Hf O O O Hf Hf O Hf O O Hf O Be Be O Be Be Be O Mg Be O O O O O O Mg", "tags": "0101110001010011111010110011101101100000001000010100000110111011010100112212122211112121211122221212111212221122211211221221111211121221222112121111111111111111", "positions_angstrom": [[4.548, 9.423, 6.416], [9.813, 3.543, 9.466], [1.286, 8.733, 9.026], [0.651, 2.661, 9.8], [2.019, 3.639, 15.056], [3.842, 2.082, 11.052], [8.358, 1.677, 8.587], [8.595, 7.397, 7.88], [8.01, 4.345, 7.692], [4.461, 5.511, 10.241], [7.079, 8.586, 5.927], [0.342, 1.735, 11.111], [4.397, 6.359, 8.804], [4.321, 5.8, 7.307], [6.092, 10.055, 13.622], [4.021, 1.157, 12.329], [8.577, 8.605, 10.226], [9.412, 5.292, 13.174], [9.876, 6.534, 12.131], [0.946, 1.65, 8.569], [9.355, 7.382, 9.384], [2.76, 8.645, 8.338], [5.963, 1.477, 9.818], [2.86, 3.525, 13.641], [8.089, 6.135, 5.701], [7.242, 4.876, 6.347], [6.866, 9.155, 12.476], [4.65, 2.465, 9.715], [5.516, 0.861, 12.825], [6.336, 0.711, 5.445], [4.784, 9.248, 14.204], [3.085, 5.639, 11.004], [6.229, 2.314, 7.484], [8.164, 6.754, 15.098], [4.081, 0.419, 18.16], [0.662, 1.818, 6.958], [0.393, 9.435, 6.351], [3.767, 2.085, 8.419], [6.037, 2.273, 5.887], [2.039, 2.406, 6.382], [8.977, 3.139, 8.156], [6.831, 1.205, 8.485], [10.269, 0.864, 12.291], [0.237, 0.528, 6.052], [6.647, 10.227, 7.864], [4.456, 2.57, 5.746], [3.451, 2.866, 7.001], [8.331, 9.038, 11.79], [1.895, 8.942, 5.909], [5.401, 5.459, 13.063], [9.952, 2.892, 6.873], [6.951, 3.549, 5.375], [3.434, 4.455, 7.283], [9.718, 8.455, 5.758], [8.378, 7.651, 6.293], [4.998, 4.028, 9.759], [1.817, 3.671, 10.034], [3.227, 8.516, 6.764], [10.109, 1.777, 13.656], [5.192, 6.665, 14.063], [1.663, 4.01, 12.658], [3.613, 6.975, 6.437], [3.21, 1.936, 13.513], [5.528, 5.86, 11.476], [6.135, 9.835, 6.366], [9.31, 6.243, 10.626], [0.512, 7.299, 9.202], [6.988, 0.081, 14.844], [0.296, 9.447, 7.964], [5.799, 5.492, 6.741], [8.174, 5.294, 14.316], [1.286, 9.498, 10.399], [1.412, 0.115, 21.095], [5.247, 8.869, 20.616], [8.606, 8.421, 17.484], [0.044, 0.119, 22.568], [0.86, 5.312, 16.87], [9.249, 1.865, 22.196], [1.412, 7.115, 21.094], [9.249, 8.863, 22.198], [1.249, 3.716, 18.935], [9.298, 3.383, 18.253], [4.246, 4.33, 13.429], [2.059, 0.099, 15.373], [5.292, 7.118, 22.574], [7.155, 7.031, 17.082], [8.104, 0.115, 22.624], [7.639, 3.78, 17.172], [2.524, 1.865, 20.812], [10.295, 5.243, 18.551], [3.327, 8.485, 17.518], [3.364, 5.653, 16.888], [0.045, 7.118, 22.569], [8.104, 3.616, 22.622], [3.997, 8.864, 22.199], [6.661, 7.115, 21.1], [8.675, 4.119, 15.327], [10.497, 5.371, 20.611], [2.378, 10.381, 17.333], [7.772, 1.865, 20.812], [0.375, 7.21, 15.049], [1.561, 1.846, 17.224], [7.811, 10.362, 16.642], [1.412, 3.615, 21.095], [5.127, 9.001, 18.473], [8.104, 7.114, 22.625], [5.293, 0.117, 22.573], [7.773, 5.366, 20.811], [6.901, 1.833, 16.989], [5.487, 1.904, 18.47], [7.775, 8.864, 20.812], [5.293, 3.617, 22.574], [3.996, 5.365, 22.2], [0.848, 10.249, 12.902], [4.249, 3.349, 17.468], [3.997, 1.864, 22.201], [0.09, 0.279, 15.03], [6.169, 5.198, 16.719], [10.498, 8.87, 20.612], [5.246, 5.37, 20.617], [9.244, 9.363, 15.151], [0.044, 3.616, 22.567], [2.852, 3.616, 22.622], [6.215, 8.888, 16.785], [1.172, 0.024, 18.995], [10.386, 1.728, 18.421], [6.602, 3.518, 18.959], [6.662, 0.114, 21.101], [6.435, 0.064, 18.938], [9.106, 0.186, 18.595], [8.494, 5.702, 17.831], [2.852, 0.115, 22.623], [1.867, 7.145, 16.589], [10.497, 1.87, 20.61], [2.526, 8.866, 20.808], [0.787, 7.1, 18.78], [9.248, 5.365, 22.197], [6.66, 3.616, 21.1], [5.246, 1.87, 20.616], [2.288, 3.789, 17.078], [6.245, 7.31, 18.865], [2.851, 7.115, 22.622], [10.16, 8.958, 18.579], [2.524, 5.366, 20.81], [2.092, 4.55, 11.208], [1.842, 9.961, 11.644], [3.261, 10.236, 12.125], [4.312, 7.778, 14.342], [1.361, 7.179, 13.861], [9.416, 7.809, 14.902], [9.574, 1.202, 16.421], [2.896, 9.692, 13.966], [4.701, 4.871, 17.074], [0.836, 9.002, 16.954], [8.941, 0.039, 11.943], [9.085, 7.877, 12.702], [6.852, 4.85, 13.524], [2.718, 7.712, 14.582], [0.917, 6.807, 12.459], [0.084, 3.739, 13.959]]}, "structure_after_r2SCAN": {"cell_angstrom": [10.5, 10.5, 28.0], "elements": "O O Si Si O O O O O Si O O O Si Si Si O O Si O Si O O Si O Si O Si O O O O O O O Si Si O Si O Si Si Si O O O Si Si O Si O O O O Si O O Si O O O O O O Si O O O O O Si O Hf O O O O Hf Hf Hf O O O O O Hf O Hf O Hf O O O O Hf Hf O O Hf O O O Hf Hf Hf O O O O Hf O O Hf O O Hf Hf O O O O O O O O Hf O Hf O O O O Hf O O O Hf Hf O Hf O O Hf O Be Be O Be Be Be O Mg Be O O O O O O Mg", "tags": "0101110001010011111010110011101101100000001000010100000110111011010100112212122211112121211122221212111212221122211211221221111211121221222112121111111111111111", "positions_angstrom": [[4.548, 9.423, 6.416], [9.8, 3.532, 9.477], [1.286, 8.733, 9.026], [0.665, 2.686, 9.78], [2.057, 3.642, 14.982], [3.845, 2.168, 11.036], [8.358, 1.677, 8.587], [8.595, 7.397, 7.88], [8.01, 4.345, 7.692], [4.509, 5.518, 10.227], [7.079, 8.586, 5.927], [0.412, 1.746, 11.099], [4.397, 6.359, 8.804], [4.321, 5.8, 7.307], [6.124, 10.05, 13.491], [4.055, 1.19, 12.266], [8.63, 8.626, 10.191], [9.46, 5.279, 13.081], [9.909, 6.523, 12.041], [0.946, 1.65, 8.569], [9.36, 7.383, 9.354], [2.76, 8.645, 8.338], [5.961, 1.482, 9.814], [2.917, 3.528, 13.58], [8.089, 6.135, 5.701], [7.242, 4.876, 6.347], [6.906, 9.124, 12.382], [4.669, 2.49, 9.692], [5.562, 0.855, 12.691], [6.336, 0.711, 5.445], [4.824, 9.229, 14.058], [3.149, 5.63, 11.017], [6.229, 2.314, 7.484], [8.207, 6.733, 14.976], [4.121, 0.412, 17.965], [0.662, 1.818, 6.958], [0.393, 9.435, 6.351], [3.767, 2.085, 8.419], [6.037, 2.273, 5.887], [2.039, 2.406, 6.382], [8.977, 3.139, 8.156], [6.831, 1.205, 8.485], [10.288, 0.886, 12.259], [0.237, 0.528, 6.052], [6.647, 10.227, 7.864], [4.456, 2.57, 5.746], [3.451, 2.866, 7.001], [8.388, 9.047, 11.745], [1.895, 8.942, 5.909], [5.461, 5.452, 13.019], [9.952, 2.892, 6.873], [6.951, 3.549, 5.375], [3.434, 4.455, 7.283], [9.718, 8.455, 5.758], [8.378, 7.651, 6.293], [5.047, 4.044, 9.723], [1.806, 3.73, 9.98], [3.227, 8.516, 6.764], [10.147, 1.779, 13.627], [5.286, 6.654, 14.038], [1.715, 3.994, 12.599], [3.613, 6.975, 6.437], [3.3, 1.946, 13.496], [5.588, 5.876, 11.443], [6.135, 9.835, 6.366], [9.269, 6.236, 10.573], [0.512, 7.299, 9.202], [7.005, 0.087, 14.716], [0.296, 9.447, 7.964], [5.799, 5.492, 6.741], [8.227, 5.27, 14.214], [1.258, 9.499, 10.392], [1.364, 0.107, 20.945], [5.199, 8.862, 20.466], [8.61, 8.401, 17.341], [-0.005, 0.111, 22.418], [0.882, 5.323, 16.735], [9.201, 1.857, 22.046], [1.363, 7.107, 20.944], [9.201, 8.856, 22.048], [1.242, 3.718, 18.801], [9.31, 3.381, 18.11], [4.297, 4.342, 13.391], [2.14, 0.087, 15.259], [5.244, 7.11, 22.424], [7.158, 7.013, 16.925], [8.056, 0.107, 22.474], [7.65, 3.766, 17.04], [2.476, 1.857, 20.662], [10.294, 5.241, 18.396], [3.319, 8.477, 17.398], [3.394, 5.659, 16.749], [-0.004, 7.11, 22.419], [8.055, 3.608, 22.473], [3.948, 8.856, 22.049], [6.612, 7.108, 20.95], [8.731, 4.103, 15.23], [10.448, 5.363, 20.461], [2.398, 10.393, 17.212], [7.724, 1.858, 20.662], [0.416, 7.226, 14.89], [1.574, 1.844, 17.101], [7.83, 10.338, 16.492], [1.363, 3.608, 20.945], [5.136, 8.989, 18.32], [8.055, 7.106, 22.475], [5.244, 0.109, 22.423], [7.724, 5.358, 20.661], [6.923, 1.822, 16.861], [5.502, 1.893, 18.317], [7.726, 8.857, 20.662], [5.244, 3.609, 22.424], [3.948, 5.357, 22.05], [0.864, 10.254, 12.857], [4.268, 3.351, 17.338], [3.949, 1.856, 22.051], [0.147, 0.213, 14.95], [6.187, 5.174, 16.566], [10.449, 8.862, 20.462], [5.198, 5.362, 20.467], [9.243, 9.349, 15.015], [-0.005, 3.609, 22.417], [2.803, 3.608, 22.473], [6.22, 8.871, 16.636], [1.165, 0.014, 18.855], [10.376, 1.713, 18.262], [6.6, 3.513, 18.817], [6.613, 0.106, 20.951], [6.425, 0.051, 18.813], [9.102, 0.166, 18.458], [8.49, 5.697, 17.706], [2.804, 0.107, 22.473], [1.895, 7.143, 16.445], [10.448, 1.862, 20.46], [2.477, 8.858, 20.658], [0.785, 7.108, 18.643], [9.2, 5.357, 22.047], [6.612, 3.608, 20.95], [5.197, 1.863, 20.466], [2.314, 3.794, 16.98], [6.238, 7.296, 18.716], [2.803, 7.107, 22.472], [10.165, 8.947, 18.417], [2.476, 5.358, 20.66], [2.117, 4.576, 11.167], [1.847, 10.027, 11.585], [3.269, 10.29, 12.034], [4.368, 7.76, 14.218], [1.416, 7.155, 13.713], [9.44, 7.808, 14.692], [9.608, 1.171, 16.304], [2.95, 9.666, 13.855], [4.719, 4.859, 16.918], [0.831, 9.035, 16.775], [8.964, 0.058, 11.912], [9.157, 7.882, 12.66], [6.905, 4.808, 13.443], [2.774, 7.684, 14.436], [0.96, 6.768, 12.317], [0.131, 3.725, 13.887]]}, "run_times": ["melt and quench of 2 cells with the learned potential PET-MAD, 64 runs (160 atoms): 1,995 to 9,053 s each on 4 vCPUs (AMD EPYC, Intel Xeon).", "r²SCAN relaxation, 128 runs (160 atoms): 138 to 1,126 s each on 16 vCPUs (AMD EPYC, Intel Xeon).", "HSE06 single point, 4 runs (160 atoms): 583 to 738 s each on 16 vCPUs (Intel Xeon)."]}